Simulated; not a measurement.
{"molecule": "Sc(OH)(OEt)2", "what": "The cross section and rate for the ionisation of diethoxo(hydroxo)scandium by electrons, with its polarisability, in the gas", "formula": "C4H11O3Sc", "ligands": {"OH": "hydroxo", "OEt": "ethoxo"}, "about": "Each species is calculated as one molecule in vacuum, in its lowest form found. Molecules are chosen to fill series, and some have never been made.", "series": ["The ions of M(OH)(OEt)2, in the gas", "The ions of Sc(OEt)2X, in the gas", "The ions of Sc(OH)X2, in the gas", "The ions of Sc(OH)₃₋ₙ(OEt)ₙ, in the gas"], "method": {"structure": "The lowest form found of the neutral, a singlet, from starts that the learned potential OrbMol-v2 proposed. It was relaxed in ωB97X-D3(BJ), in PySCF.", "cross_section": "The binary-encounter-Bethe (BEB) model of Kim and Rudd (Phys. Rev. A 50, 3954), a formula with no fitted constant, on the binding and kinetic energies of Hartree–Fock orbitals from PySCF 2.15.1. Those are in def2-TZVP. The level with the largest share (97%) of the orbital that ωB97X-D3(BJ)'s ion lacks is moved to ωB97M-V's vertical ionisation energy, as is any that lies above that, and the others keep Hartree–Fock's energies, which are often too deep. The rates depend strongly on those levels, so they're rougher than the peak. It's the total over all the ions that a collision gives, but leaves out excitation followed by autoionisation. Orbitals of like energies are listed together. Atoms beyond Ne have that basis uncontracted, and SBKJC core potentials, after Huo and Kim (Chem. Phys. Lett. 319, 576). Ionisation from those cores is left out.", "on_G₀W₀'s_levels": "The same sum, on ωB97X-D3(BJ)'s orbitals in that basis, with their binding energies from PySCF's G₀W₀ (density-fitted, by analytic continuation), and with no level moved. Each estimates a band of the photoelectron spectrum, without spin–orbit coupling, though beyond about 20 eV a real band often breaks up into satellites. Levels that DFT puts deeper than 40 eV only keep DFT's energies, and are marked so. A level's make-up is Löwdin's, in the free atoms' orbitals.", "dipole_and_polarisability": "ωB97M-V without its VV10 term, in PySCF, with all electrons in x2c-TZVPPall and diffuse functions. The polarisability is the electronic part alone, from the dipole in small static fields."}, "checks_against_measurements": ["On 1 measured peak cross section of a transition metal's compound, BEB on Hartree–Fock's levels is off by 0.30 Å² (2.0%), but that is too few to judge. BEB on G₀W₀'s levels is off by 9.7%.", "The rates, and the cross sections away from the peak, aren't checked.", "On 23 measured first photoelectron bands of transition metals' compounds (mostly closed shells), G₀W₀ is off by a mean of 0.25 eV (2.6%) and at most 0.7 eV, which passes the limit of 5% that was set beforehand. Their deeper levels aren't checked.", "On 16 measured polarisabilities (of hydrides, halides, three metallocenes and OsO4), ωB97M-V is off by a mean of 0.31 Å³ (3.6%), which passes the limit of 6% that was set beforehand, as do its trends. It had no case like this one, so this counts as unchecked."], "vertical_ionisation_energy_eV": {"ωB97M-V": 9.59, "PBE0-D3(BJ)": 9.05, "r²SCAN-D4": 8.65, "B2GP-PLYP-D3(BJ)": 9.71, "CCSD(T)": 9.65}, "Hartree–Fock_orbitals_[binding_eV,kinetic_eV,electrons]": [[11.2, 55.1, 2, "moved to the ionisation energy"], [11.3, 47.6, 4], [11.6, 51.3, 2], [12.8, 55.7, 4], [13.9, 33.6, 6], [14.2, 31.5, 2], [15.4, 44.5, 4], [16.6, 42.9, 2], [16.9, 42.4, 2], [17.0, 28.8, 4], [17.5, 54.4, 2], [22.2, 40.3, 4], [26.8, 40.3, 4], [33.9, 74.7, 2], [34.9, 70.3, 4], [44.2, 56.4, 6], [71.6, 32.5, 2], [305.8, 436.0, 8], [558.0, 794.4, 6]], "BEB_cross_section_Å²": {"10 eV": 0.04, "12 eV": 0.379, "15 eV": 1.82, "20 eV": 5.64, "30 eV": 11.6, "50 eV": 17.0, "70 eV": 18.6, "100 eV": 18.6, "200 eV": 15.4, "500 eV": 9.33, "1000 eV": 5.73}, "its_peak": {"eV": 84, "Å²": 18.8}, "BEB_rate_coefficient_for_Maxwellian_electrons_m³_per_s": {"kT = 2 eV": {"value": 2.9e-16, "with_the_methods'_highest_and_lowest_ionisation_energies": [2.8e-16, 3.8e-16]}, "kT = 3 eV": {"value": 2.7e-15, "with_the_methods'_highest_and_lowest_ionisation_energies": [2.7e-15, 3.1e-15]}, "kT = 5 eV": {"value": 2e-14, "with_the_methods'_highest_and_lowest_ionisation_energies": [2e-14, 2.1e-14]}, "kT = 10 eV": {"value": 1.1e-13, "with_the_methods'_highest_and_lowest_ionisation_energies": [1.1e-13, 1.2e-13]}}, "on_G₀W₀'s_levels": {"G₀W₀_levels_[binding_eV,kinetic_eV,electrons,make-up]": [[9.8, 59.6, 2, "76% O 2p"], [10.2, 52.4, 6, "63% O 2p"], [11.2, 56.7, 4, "87% O 2p"], [13.1, 33.8, 6, "47% C 2p, 35% H 1s"], [13.4, 32.8, 2, "49% C 2p, 36% H 1s"], [14.0, 44.1, 4, "54% C 2p, 32% O 2p"], [15.2, 43.6, 2, "40% C 2p, 34% O 2p"], [15.5, 47.2, 2, "45% O 2p, 27% C 2p"], [15.8, 28.4, 4, "57% C 2p, 24% H 1s"], [15.9, 52.0, 2, "59% O 2p"], [19.9, 41.7, 4, "31% H 1s, 30% C 2s"], [23.6, 41.9, 4, "50% C 2s, 27% H 1s"], [29.5, 71.6, 6, "64% O 2s"], [38.7, 55.9, 6, "96% Sc 3p"], [61.3, 32.1, 2, "97% Sc 3s", "DFT's"], [279.8, 435.5, 8, "99% C 1s", "DFT's"], [521.8, 793.8, 6, "100% O 1s", "DFT's"]], "BEB_cross_section_Å²": {"10 eV": 0.0169, "12 eV": 0.819, "15 eV": 2.91, "20 eV": 7.52, "30 eV": 14.2, "50 eV": 20.0, "70 eV": 21.5, "100 eV": 21.3, "200 eV": 17.4, "500 eV": 10.5, "1000 eV": 6.39}, "its_peak": {"eV": 80, "Å²": 21.7}, "BEB_rate_coefficient_for_Maxwellian_electrons_m³_per_s": {"kT = 2 eV": 4.7e-16, "kT = 3 eV": 4e-15, "kT = 5 eV": 2.7e-14, "kT = 10 eV": 1.4e-13}, "agreement": "Its first level, at 9.80 eV, is 2% above ωB97M-V's vertical ionisation energy. Its peak is 15% above that on Hartree–Fock's levels, and its rate at kT = 3 eV is 49% above theirs."}, "in_ωB97M-V": {"dipole_moment_D": 0.35, "mean_polarisability_Å³": 14.7}, "atoms_in_ωB97X-D3(BJ)_Å": "Sc 0.000 0.000 0.000; O -0.144 -0.623 -1.775; H -0.225 -0.940 -2.672; C -1.727 0.392 3.523; C -2.168 -0.507 2.375; O -1.318 -0.390 1.271; H -0.707 0.131 3.848; H -2.403 0.291 4.388; H -1.723 1.448 3.208; H -3.202 -0.251 2.073; H -2.191 -1.562 2.711; C 2.013 2.146 2.627; C 2.391 1.870 1.177; O 1.446 1.059 0.542; H 2.763 2.790 3.116; H 1.943 1.204 3.194; H 1.035 2.649 2.683; H 2.486 2.826 0.626; H 3.384 1.382 1.134", "run_times": ["ωB97X-D3(BJ) relaxations of a neutral species, with its vibrations, and its single points in four functionals and with spin–orbit coupling, and its ions at that structure, its Hartree–Fock orbitals and its dipole in small fields, in PySCF (19 atoms): 1,158 s on 8 vCPUs (Intel Xeon).", "ωB97X-D3(BJ) single points of a neutral and its cation, with the neutral's Hartree–Fock orbitals and G0W0 levels, in PySCF (19 atoms): 156 s on 8 vCPUs (Intel Xeon)."]}